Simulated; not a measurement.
{"formula": "CsCuF3", "space_group": "I4/mcm", "property": "a calculation that gave no result", "of": {"calculation": "magnetocrystalline anisotropy", "settings": {"functional": "r2SCAN", "self-consistent": true}}, "method": {"name": "magnetocrystalline anisotropy, for the crystal as relaxed in r²SCAN+U (U = 3 eV on Cu)", "program": "dft"}, "notes": ["The remaining notes are on the crystal's structure and ground state.", "In our tests on five chlorides and bromides, the gap in r²SCAN with a U was up to 1.5 eV too narrow. We have tested no fluoride, whose gap may be several eV too narrow.", "r²SCAN+U can choose the wrong magnetic order, or give one to a crystal that really has none."], "structure": {"cell": {"a": 6.396, "c": 7.922}, "sites": [["Cs", "4a", 0, 0, 0.25], ["Cu", "4d", 0, 0.5, 0], ["F", "4b", 0, 0.5, 0.25], ["F", "8h", 0.2057, 0.7057, 0]], "relaxed_in": "r²SCAN+U (U = 3 eV on Cu)", "starting_structure": "a calculated one, made by putting other elements into a structure from the Materials Project or the Crystallography Open Database and relaxing it with the learned potential PET-OMat"}, "ground_state": {"method": "r²SCAN+U", "program": "dft", "energy_above_hull_meV_per_atom": 4, "magnetic_order": "antiferromagnetic"}, "notes_on_the_results": {"notes": ["The anisotropy is not settled, since letting the spins cant changes it by more than their canting explains, as where the runs fill the orbitals in different ways. The finest k-mesh has 32 points, with a smearing of 0.05 eV."]}, "run_times": {"this_calculation": ["r²SCAN single point with force-theorem magnetic anisotropy, stopped by an error (20 atoms, 32 k-points, spin-polarised): 26 s on 16 vCPUs (Intel Xeon).", "r²SCAN single point (20 atoms, 32 k-points, spin-polarised): 34 s on 4 vCPUs (Intel Xeon).", "pymatgen, Ewald sums of magnetic dipoles: 1 s on 4 vCPUs (AMD EPYC).", "r²SCAN+SOC single point, 4 runs (20 atoms, 32 k-points): 79 s to 3.6 min each on 16 vCPUs (Intel Xeon), summing to 8.6 min.", "Together these used 2.4 vCPU-hours."]}}